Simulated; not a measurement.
{"formula": "FeC6H2O4N2·2H2O", "space_group": "P-1", "property": "Bader charges", "method": {"name": "r²SCAN+rVV10, with Bader's analysis of the density", "program": "our DFT code", "known_error": "In our tests on over 100 crystals, our DFT code's and VASP's mean charges of an element differed by 0.01 e in the median, and by about 0.3 e at most, in perchlorates, where our DFT code's match a calculation with all the electrons."}, "notes": ["Sites are numbered by element in the order of the structure's list, and are given only where an element's atoms differ by 0.05 e or more.", "A Bader charge is not an oxidation state: in a salt it's usually smaller, and in an alloy it also counts how the atoms share the space.", "Our own script averages the atoms' charges, and gives any maximum of the density on a bond between two like atoms of a non-metal or metalloid to those atoms.", "The remaining notes are on the crystal's structure and ground state.", "Without a U, the gap in r²SCAN+rVV10 of a compound with moments on an open d shell can be several times too narrow.", "r²SCAN+rVV10 can choose the wrong magnetic order, or give one to a crystal that really has none."], "caution": "Some of these results are doubtful; see the notes after them.", "structure": {"cell": {"a": 4.98, "b": 6.353, "c": 6.96, "alpha": 99.25, "beta": 103.41, "gamma": 111.9}, "sites": [["Fe", "1a", 0, 0, 0], ["C", "2i", 0.0964, 0.875, 0.3841], ["C", "2i", 0.1072, 0.8574, 0.5809], ["C", "2i", 0.2172, 0.7448, 0.2549], ["O", "2i", 0.1936, 0.7762, 0.0751], ["O", "2i", 0.3356, 0.6231, 0.328], ["O", "2i", 0.4326, 0.2899, 0.125], ["N", "2i", 0.0126, 0.9833, 0.6994], ["H", "2i", 0.2004, 0.7451, 0.6443], ["H", "2i", 0.4207, 0.6856, 0.9508], ["H", "2i", 0.4298, 0.4375, 0.1955]], "relaxed_in": "r²SCAN+rVV10", "starting_structure": "a measured one from the Crystallography Open Database"}, "values": {"mean_charges_e": null}, "ground_state": {"method": "r²SCAN+rVV10", "program": "our DFT code", "energy_above_hull_meV_per_atom": 147, "magnetic_order": "antiferromagnetic"}, "notes_on_the_results": {"notes": ["A run for this analysis departs from the ground state's: the energy differs by over 25 meV per atom and a moment differs by 1.59 μB. So one of the two isn't converged, or they are in different states. For that reason its figures, which follow, don't count as the crystal's values.", "Bader charges, in e, as each element's mean: Fe +1.48, C +0.94, O −1.25, N −1.28 and H +0.49.", "Where an element's atoms differ, their charges by site are: C1 +0.51, C2 +0.57, C3 +1.75, H1 +0.18, H2 +0.64 and H3 +0.65.", "The atoms' regions have mean volumes, in Å³, of: Fe 9.6, C 7.4, O 16.0, N 12.5 and H 2.7.", "The remaining notes are on the crystal's structure and ground state.", "Its volume ends 8% smaller than in the measured structure from which it began. The calculation leaves out thermal and zero-point expansion."]}, "run_times": {"this_property": ["Our DFT code, r²SCAN+rVV10 single point with Bader charges (42 atoms, 280 k-points, spin-polarised): 3.9 min on 16 vCPUs (AMD EPYC)."]}}